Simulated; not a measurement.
{"reaction": "SnCl(OiPr)3 → Sn(OiPr)3 + Cl", "what": "Loss of Cl from chlorotriisopropoxotin as a radical, in the gas", "ligands": {"OiPr": "isopropoxo"}, "about": "Each species is calculated as one uncharged molecule in vacuum, in its lowest form found, whatever its form in a real solid, liquid or vapour. Molecules are chosen to fill series, and some have never been made.", "series": ["Loss of Cl from MCl(OiPr)3 as a radical, in the gas", "Loss of X from Sn(OiPr)3X as a radical, in the gas", "Loss of Cl from SnClZ3 as a radical, in the gas", "Loss of Cl from SnClₙ(OiPr)₄₋ₙ as a radical, in the gas"], "method": {"program": "The DFT code, in Gaussian basis sets, with all electrons and scalar relativity (X2C).", "structures": "Shapes, conformers and spins were searched with the learned potential OrbMol-v2. The lowest few of each spin were then relaxed in PBE0-D3(BJ), which also gave the harmonic vibrations. That used x2c-TZVPPall on C and H, and the energies' basis on other atoms.", "energies": "Single points on those structures, each with a search for lower electronic states, in x2c-TZVPPall (quadruple zeta from K on) with added diffuse functions, and with no counterpoise correction. Open shells are unrestricted, and so is a singlet where that lowers it. Each species has the spin that is lowest in ωB97M-V, which is the main method. ωB97M(2) is a double hybrid.", "thermal_terms": "An ideal gas at 1 bar, of rigid rotors with PBE0-D3(BJ)'s unscaled harmonic vibrations. The entropy of modes under about 100 cm⁻¹ is damped by Grimme's formula. Only one conformer counts, so entropies and free energies of floppy molecules are rough. All the methods share these terms, and the spin–orbit shift.", "charges_and_bond_orders": "Intrinsic charges and spin populations come from the DFT code's own form of intrinsic atomic orbitals, and bond orders are Wiberg–Mayer indices in similar orbitals.", "spin_orbit_coupling": "Its shift is that of self-consistent two-component PBE0, in a triple-zeta basis with spin–orbit core potentials on heavy atoms. A light degenerate radical has its first-order lowering instead, and a free F, Cl or Br atom has its hydride's shift plus that lowering (an atom's from the DFT code's built-in PBE atom)."}, "check_against_measurements": "On 36 measured main-group bond enthalpies (nearly all to H, halogens or alkyls, and none of them to Ga or In), ωB97M-V is off by a mean of 10 kJ/mol (3.1%), and passes the marks that were set beforehand. Its changes between like molecules are 18% off, and 40 of the 40 clear ones have the right sign. The other methods' mean errors are PBE0-D3(BJ) 4.7% on 39, r²SCAN-D4 5.4% on 39, ωB97M(2) 3.3%, CCSD(T) 3.3% on 38. Cases that the two ωB97M functionals were probably fitted to don't count for those.", "check_of_the_search": "Of 139 random reactions that were searched again, with 2.5 times the effort and other random starts, 0 of 263 species and 2 of 32 saddles came out over 4 kJ/mol lower. The largest fall in a barrier was 41 kJ/mol (13%). The reaction enthalpies moved by a mean of 0.1 kJ/mol (0.04%). That leaves out 1 whose repeat hadn't ended.", "products_less_reactants": {"enthalpy_at_298_K_kJ_per_mol": {"ωB97M-V": 373.2, "PBE0-D3(BJ)": 364.3, "r²SCAN-D4": 358.8, "ωB97M(2)": 373.9}, "agreement": "The 4 values agree on its sign. They span 15 kJ/mol, or 4% of ωB97M-V's.", "its_parts_kJ_per_mol": {"ωB97M-V electronic energy": 381.0, "spin–orbit shift": -3.8, "PBE0-D3(BJ) zero-point energy": -5.9, "heating to 298 K": 1.8}, "PBE0-D3(BJ)_entropy_at_298_K_J_per_mol_K": 129, "ωB97M-V_Gibbs_energy_at_1_bar_kJ_per_mol": {"298 K": 335, "500 K": 308, "700 K": 280}, "D3(BJ)_dispersion's_part_of_PBE0's_value_kJ_per_mol": 8.3}, "the_broken_bond_in_PBE0-D3(BJ)": {"ligand": "Cl", "distances_Å": {"Sn–Cl": 2.326}, "bond_order": 0.78, "relaxed_force_constant_N_per_m": 212, "ligand's_intrinsic_charge_e": -0.39, "ligand's_Bader_charge_e": -0.59, "electronic_energy_to_part_the_unrelaxed_fragments_kJ_per_mol": 387, "their_relaxation_afterwards_kJ_per_mol": {"the rest": -16, "the ligand": 0}}, "ceilings_on_the_rate": {"method": "A rough ceiling, as no path was searched: the equilibrium constant, times the rate at which the two products would rejoin if every collision of hard spheres 5 Å across did so, and at most kT/h. A barrier to rejoining, a change of spin or the need to line up makes the real rate lower, perhaps by powers of ten. It's the forward rate alone, in the high-pressure limit, so a small molecule at a reactor's pressure can be far slower, and a surface far faster. The rates aren't checked against measurements, and an error of 10 kJ/mol changes one 8-fold at 300 °C. The methods share their entropies, whose error can be tenfold too, and isn't in the spread.", "200 °C": {"log10_of_the_rate_per_s": {"ωB97M-V": -24.5, "PBE0-D3(BJ)": -23.5, "r²SCAN-D4": -22.9, "ωB97M(2)": -24.6}, "spread_across_methods_in_powers_of_ten": 1.7, "in_ωB97M-V": {"set_by": "the products' parting", "ΔH_kJ_per_mol": 373, "log10_of_the_prefactor_of_exp(−ΔH/RT)_per_s": 16.7}}, "300 °C": {"log10_of_the_rate_per_s": {"ωB97M-V": -17.3, "PBE0-D3(BJ)": -16.5, "r²SCAN-D4": -16.0, "ωB97M(2)": -17.4}, "spread_across_methods_in_powers_of_ten": 1.4, "in_ωB97M-V": {"set_by": "the products' parting", "ΔH_kJ_per_mol": 373, "log10_of_the_prefactor_of_exp(−ΔH/RT)_per_s": 16.7}}, "400 °C": {"log10_of_the_rate_per_s": {"ωB97M-V": -12.3, "PBE0-D3(BJ)": -11.6, "r²SCAN-D4": -11.2, "ωB97M(2)": -12.3}, "spread_across_methods_in_powers_of_ten": 1.2, "in_ωB97M-V": {"set_by": "the products' parting", "ΔH_kJ_per_mol": 373, "log10_of_the_prefactor_of_exp(−ΔH/RT)_per_s": 16.7}}}, "species": [{"species": "SnCl(OiPr)3", "name": "chlorotriisopropoxotin", "formula": "C9H21ClO3Sn", "spin": "singlet", "starts_relaxed": {"by the learned potential": 56, "by DFT, until clearly higher": 2}, "in_PBE0-D3(BJ)": {"bonds_to_the_centre": [{"ligand": "Cl", "count": 1, "distances_Å": {"Sn–Cl": 2.326}, "bond_order": 0.78, "relaxed_force_constant_N_per_m": 212, "ligand's_intrinsic_charge_e": -0.39}, {"ligand": "OiPr", "count": 3, "distances_Å": {"Sn–O": 1.94}, "bond_order": 0.76, "relaxed_force_constant_N_per_m": 333, "ligand's_intrinsic_charge_e": -0.42}], "angles_degrees": {"Cl–Sn–O": [107, 109, 111], "O–Sn–O": [109, 110]}, "centre's_charge_e": {"intrinsic": 1.66, "Bader": 2.36}, "dipole_moment_D": 1.02, "highest_filled_level_eV": -7.89, "orbital_gap_eV": 6.41, "zero_point_energy_kJ_per_mol": 775.7, "entropy_at_298_K_J_per_mol_K": 614, "strongest_harmonic_infrared_bands_[cm⁻¹,km/mol]": [[995, 333], [1148, 162], [1159, 191], [1196, 107], [3136, 120]], "atoms_Å": "Sn 0.000 0.000 0.000; Cl 1.769 0.424 -1.449; C 1.714 1.673 2.234; C 0.219 1.914 2.258; C -0.468 1.157 3.376; O -0.385 1.614 1.004; H 2.176 2.006 3.165; H 2.182 2.208 1.406; H 1.929 0.603 2.131; H 0.040 2.988 2.391; H -0.295 0.083 3.269; H -0.082 1.471 4.349; H -1.542 1.342 3.355; C -2.988 -0.512 -2.946; C -1.794 0.181 -2.326; C -2.034 1.663 -2.120; O -1.538 -0.478 -1.088; H -3.214 -0.084 -3.924; H -2.789 -1.577 -3.070; H -3.864 -0.396 -2.304; H -0.927 0.051 -2.987; H -2.880 1.819 -1.448; H -2.246 2.155 -3.071; H -1.160 2.155 -1.684; C 0.799 -3.180 -0.430; C 0.227 -2.817 0.924; C -1.239 -3.180 1.046; O 0.431 -1.440 1.232; H 1.844 -2.879 -0.506; H 0.233 -2.691 -1.231; H 0.736 -4.257 -0.600; H 0.792 -3.350 1.697; H -1.825 -2.660 0.283; H -1.383 -4.255 0.913; H -1.620 -2.901 2.029"}}, {"species": "Sn(OiPr)3", "name": "triisopropoxotin", "formula": "C9H21O3Sn", "spin": "doublet", "⟨S²⟩_in_ωB97M-V": 0.757, "starts_relaxed": {"by the learned potential": 72, "by DFT, until clearly higher": 2}, "in_PBE0-D3(BJ)": {"bonds_to_the_centre": [{"ligand": "OiPr", "count": 3, "distances_Å": {"Sn–O": 1.986}, "bond_order": 0.77, "relaxed_force_constant_N_per_m": 253, "ligand's_intrinsic_charge_e": -0.42}], "angles_degrees": {"O–Sn–O": [105]}, "centre's_charge_e": {"intrinsic": 1.26, "Bader": 1.77}, "centre's_intrinsic_spin_population": 0.54, "dipole_moment_D": 0.61, "highest_filled_level_eV": -6.28, "orbital_gap_eV": 2.71, "zero_point_energy_kJ_per_mol": 769.8, "entropy_at_298_K_J_per_mol_K": 578, "strongest_harmonic_infrared_bands_[cm⁻¹,km/mol]": [[994, 239], [1157, 310], [1192, 134], [3005, 103], [3125, 162]], "atoms_Å": "Sn 0.000 0.000 0.000; C -1.761 -0.364 3.202; C -0.329 0.096 3.009; C 0.652 -1.059 3.095; O -0.196 0.818 1.799; H -1.891 -0.828 4.182; H -2.444 0.484 3.128; H -2.028 -1.094 2.434; H -0.077 0.816 3.799; H 0.606 -1.538 4.075; H 1.674 -0.709 2.934; H 0.410 -1.819 2.344; C -3.162 -1.525 -1.074; C -1.813 -2.214 -0.989; C -1.066 -2.158 -2.309; O -1.049 -1.684 0.078; H -3.673 -1.575 -0.112; H -3.031 -0.475 -1.344; H -3.794 -2.001 -1.826; H -1.969 -3.270 -0.731; H -0.091 -2.641 -2.220; H -0.924 -1.117 -2.620; H -1.628 -2.663 -3.098; C -2.228 2.917 -0.059; C -1.145 2.591 -1.070; C 0.176 3.251 -0.717; O -1.015 1.189 -1.224; H -1.932 2.573 0.934; H -2.405 3.995 -0.016; H -3.163 2.425 -0.334; H -1.457 2.957 -2.057; H 0.945 2.987 -1.445; H 0.501 2.937 0.280; H 0.076 4.339 -0.704"}}, {"species": "Cl", "name": "chlorine atom", "formula": "Cl", "smiles": "[Cl]", "spin": "doublet", "⟨S²⟩_in_ωB97M-V": 0.752}], "run_times": ["search over shapes, conformers and spins, with the learned potential OrbMol-v2, 2 runs (34 to 35 atoms): 607 to 671 s each on 4 vCPUs (AMD EPYC).", "PBE0-D3(BJ) relaxations and vibrations, in the DFT code, 2 runs (34 to 35 atoms): 486 to 2,086 s each on 16 vCPUs (AMD EPYC, Intel Xeon).", "single points in four functionals, with PBE0's charges and bond orders, in the DFT code, 2 runs (34 to 35 atoms): 200 to 285 s each on 16 vCPUs (AMD EPYC).", "PBE0-D3(BJ) relaxations and vibrations, in the DFT code (1 atoms): 5 s on 4 vCPUs (Intel Xeon).", "single points in four functionals, with PBE0's charges and bond orders, in the DFT code (1 atoms): 7 s on 4 vCPUs (Intel Xeon).", "PBE0 single points without and with spin–orbit coupling, in the DFT code, 2 runs (34 to 35 atoms): 24 to 256 s each on 16 vCPUs (AMD EPYC).", "PBE0 single points without and with spin–orbit coupling, in the DFT code (2 atoms): 3 s on 4 vCPUs (AMD EPYC).", "PBE0-D3(BJ) single points of the two unrelaxed fragments, in the DFT code (34 atoms): 32 s on 8 vCPUs (AMD EPYC)."]}